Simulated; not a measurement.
{"formula": "YAg6O8Cl", "space_group": "Fm-3m", "property": "electric field gradients and quadrupole couplings", "method": {"name": "r²SCAN", "program": "dft", "known_error": "In our tests on 74 crystals, 83 quadrupole couplings of various elements lay typically 10% from the measured ones, and within 25% four times in five, though small ones can be far off."}, "notes": ["The gradients are for atoms at rest. Vzz is the tensor's principal value of largest size. A coupling is the size of eQVzz/h, for the isotope's tabulated quadrupole moment Q (Stone, IAEA, INDC(NDS)-0833, 2021)."], "caution": "Some of these results are doubtful; see the notes after them.", "values": {"sites": {"Ag": {"Vzz_1e21_V_per_m2": 4.08, "asymmetry": 0.87}, "Y": {"Vzz_1e21_V_per_m2": 0.0}, "Cl": {"Vzz_1e21_V_per_m2": 0.0}, "O": {"Vzz_1e21_V_per_m2": -12.0, "asymmetry": 0.0, "Vzz_axis": "along ⟨111⟩", "isotope": "17O", "quadrupole_coupling_size_MHz": 7.41, "highest_NQR_line_MHz": 2.22}}}, "structure": {"cell": {"a": 9.896}, "sites": [["Ag", "24d", 0, 0.25, 0.25], ["Y", "4a", 0, 0, 0], ["Cl", "4b", 0.5, 0.5, 0.5], ["O", "32f", 0.139, 0.139, 0.139]], "relaxed_in": "r²SCAN", "starting_structure": "a guess, made by putting other elements into another crystal's structure, and relaxing or resizing it with learned potentials"}, "ground_state": {"method": "r²SCAN", "program": "dft", "energy_above_hull_meV_per_atom": 0, "magnetic_order": "none"}, "notes_on_the_results": {"notes": ["Among the atoms of O, Vzz lies along 4 different directions.", "By Löwdin's projections, O's p orbital along the axis of Vzz holds 1.83 electrons, and the two across it 1.57 each on average. These counts move charge from anions to cations, so they compare only between sites with like neighbours, and to about 0.03 electron. In our tests such counts followed large changes of a gradient, but not always those of about 10%.", "At Ag, a coarser mesh of k-points may change the gradient by up to a quarter, or by 0.04 × 10²¹ V/m² where it is small.", "Where the asymmetry is near 1, Vzz's sign and axis say little.", "The remaining notes are on the crystal's structure and ground state.", "By the formula's charges, there are holes on its Ag or its anions, which r²SCAN may spread too far. So the real crystal may have moments or a gap, as most other salts with such holes do in our calculations."]}, "run_times": {"this_property": ["r²SCAN single point with electric field gradients, 2 runs (16 atoms): 14 s (9×9×9 k-mesh) and 14 s (7×7×7 k-mesh) on 4 vCPUs (Intel Xeon).", "r²SCAN single point (16 atoms, 7×7×7 k-mesh): 17 s on 4 vCPUs (Intel Xeon).", "Together these used 3.0 vCPU-minutes."]}}